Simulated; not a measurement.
{"material": "amorphous Sc₂Si₂O₇ on monolayer MoS₂", "family": "amorphous insulators on monolayer channels", "design": {"channel": "MoS2", "host": "Si", "guest": "Sc", "share": 0.5, "nitrogen": 0}, "what": "one cell of amorphous Sc₂Si₂O₇", "formula": "Sc20O70Si20", "method": "Quenched from the melt with the learned potential PET-MAD, which also gave the vibrations, and relaxed with its cell in r²SCAN (our DFT code). The gap with vibrations is from one snapshot, so its difference from the gap at rest is noisy. A gap is at Γ. It passes over one filled level for every 20 anions, and up to as many empty ones that are spread over fewer than ten atoms. The optical permittivity is from r²SCAN in VASP.", "check_against_measurements": {"summary": "This method failed its check, against 20 barriers for holes by photoemission on MoS₂ and WS₂ of one or more layers. A change of insulator was 1.31 eV off (root mean square), where 0.5 was allowed and predicting no change gives 1.28. The values were 1.0 eV off, and the worst, one each of TiO₂ and ZnO, 2.5 eV. Three changes of channel on silica were 0.95 eV off, against 0.57. Six conduction edges by internal photoemission were from 0.4 eV too low to 1.4 eV too high. These figures are from before hydrogen was tethered to the anions in the melt. The channel's gap, which the barrier for electrons subtracts, is unchecked, as are the density, the permittivity and the bonds.", "properties": {}}, "caveats": ["By our own rule, a cell is partly crystallised if its cations' strongest Bragg peak is over half a perfect crystal's. Glassy ones have 0.15 to 0.4 of it, and some lie between.", "The hybrid's gaps of these glasses can miss those of real films by about 2 eV either way. Silica's is 9.9 eV against a measured 8.9 (Afanas'ev and Stesmans, 2000)."], "quench_ps": 14.1, "partly_crystallised": false, "density_g_cm3": 2.727, "optical_permittivity_zz": 2.796, "gap_ev": {"r2scan": 4.991, "hse06": 6.347, "dielectric_dependent_pbe0": 8.149, "dielectric_dependent_pbe0_with_vibrations": 7.742}, "cations": {"Sc": {"anions_around": 5.75, "median_bond_angstrom": 2.107}, "Si": {"anions_around": 4.1, "median_bond_angstrom": 1.629}}, "largest_force_left_ev_angstrom": 0.034, "structure_from_learned_potential": {"lattice_angstrom": [[11.689, 0.0, 0.0], [0.0, 11.689, 0.0], [0.0, 0.0, 11.689]], "sites_fractional": [["Sc", 0.4475, 0.9704, 0.7127], ["O", 0.7455, 0.8578, 0.4746], ["O", 0.5756, 0.6646, 0.478], ["Si", 0.9805, 0.3306, 0.2807], ["O", 0.9354, 0.363, 0.4086], ["Si", 0.6689, 0.9476, 0.5432], ["O", 0.6507, 0.2563, 0.4994], ["O", 0.9223, 0.0563, 0.7654], ["Si", 0.9149, 0.9053, 0.0271], ["O", 0.2182, 0.4919, 0.85], ["O", 0.1968, 0.5996, 0.1199], ["O", 0.6198, 0.5856, 0.1228], ["O", 0.4663, 0.1407, 0.7631], ["Si", 0.0214, 0.7742, 0.8222], ["O", 0.9198, 0.2646, 0.9875], ["Sc", 0.4853, 0.4675, 0.1708], ["O", 0.1067, 0.1834, 0.9149], ["Si", 0.4081, 0.1117, 0.8899], ["O", 0.9684, 0.7468, 0.6956], ["O", 0.4223, 0.669, 0.1474], ["Si", 0.0376, 0.3187, 0.9421], ["O", 0.429, 0.4485, 0.8148], ["O", 0.5551, 0.8911, 0.5996], ["Si", 0.9189, 0.6216, 0.6528], ["O", 0.5514, 0.6502, 0.7088], ["Sc", 0.5183, 0.7391, 0.8455], ["O", 0.5757, 0.7904, 0.0188], ["Sc", 0.0785, 0.0494, 0.8077], ["O", 0.7914, 0.4183, 0.5593], ["Si", 0.3849, 0.5132, 0.4601], ["O", 0.4672, 0.4574, 0.5541], ["O", 0.2707, 0.7381, 0.2757], ["Si", 0.3478, 0.5194, 0.9006], ["Sc", 0.637, 0.5491, 0.6094], ["Si", 0.608, 0.2598, 0.1797], ["O", 0.7925, 0.219, 0.6798], ["Sc", 0.3152, 0.2965, 0.0699], ["Sc", 0.0626, 0.501, 0.1206], ["O", 0.4077, 0.8456, 0.4407], ["O", 0.0016, 0.2031, 0.2378], ["O", 0.2807, 0.0247, 0.3754], ["O", 0.9094, 0.4088, 0.1924], ["Sc", 0.2723, 0.1605, 0.5536], ["O", 0.9568, 0.5724, 0.5223], ["O", 0.6492, 0.3895, 0.2146], ["Si", 0.076, 0.518, 0.8406], ["Sc", 0.4361, 0.7115, 0.3401], ["O", 0.3733, 0.6565, 0.9051], ["O", 0.7275, 0.0947, 0.8653], ["O", 0.3837, 0.8052, 0.74], ["Sc", 0.0917, 0.1505, 0.1002], ["Sc", 0.4617, 0.3423, 0.6953], ["O", 0.3222, 0.9927, 0.5882], ["Sc", 0.2116, 0.271, 0.7829], ["O", 0.1065, 0.4032, 0.2802], ["O", 0.4455, 0.5294, 0.3335], ["Sc", 0.2738, 0.8251, 0.8809], ["O", 0.2659, 0.8095, 0.0491], ["O", 0.2554, 0.1489, 0.1487], ["O", 0.4351, 0.1793, 0.4697], ["O", 0.1194, 0.8745, 0.8154], ["Si", 0.5678, 0.167, 0.4335], ["Si", 0.2798, 0.7068, 0.1377], ["O", 0.9854, 0.5328, 0.7348], ["O", 0.7009, 0.1839, 0.1155], ["O", 0.7334, 0.0093, 0.6484], ["O", 0.3266, 0.3477, 0.2476], ["O", 0.7827, 0.6253, 0.6505], ["Si", 0.9342, 0.7224, 0.207], ["Sc", 0.709, 0.7261, 0.3848], ["O", 0.2166, 0.2388, 0.4009], ["O", 0.1614, 0.1375, 0.6896], ["O", 0.4898, 0.2942, 0.1128], ["O", 0.2571, 0.4591, 0.4358], ["O", 0.9864, 0.0263, 0.02], ["Si", 0.8725, 0.4755, 0.4618], ["O", 0.9309, 0.6111, 0.123], ["Sc", 0.7791, 0.5257, 0.1989], ["Sc", 0.6228, 0.9683, 0.964], ["O", 0.1307, 0.3307, 0.0559], ["Sc", 0.343, 0.1574, 0.2984], ["O", 0.5663, 0.9015, 0.8266], ["Sc", 0.8198, 0.1336, 0.0093], ["O", 0.6233, 0.0431, 0.4517], ["O", 0.0111, 0.4711, 0.9585], ["O", 0.4956, 0.077, 0.9896], ["O", 0.0912, 0.6626, 0.8685], ["Si", 0.7929, 0.0924, 0.7407], ["O", 0.1836, 0.8436, 0.4801], ["O", 0.7868, 0.5424, 0.3748], ["Si", 0.2259, 0.3631, 0.342], ["O", 0.0676, 0.3596, 0.8089], ["O", 0.9284, 0.8236, 0.9138], ["O", 0.6314, 0.3796, 0.6878], ["O", 0.3411, 0.6433, 0.4921], ["Si", 0.7197, 0.3091, 0.6085], ["O", 0.7999, 0.7165, 0.2417], ["O", 0.3675, 0.4632, 0.0288], ["Sc", 0.1613, 0.702, 0.4041], ["O", 0.5807, 0.766, 0.2571], ["O", 0.7846, 0.9523, 0.0383], ["Sc", 0.4614, 0.7436, 0.5902], ["O", 0.0246, 0.7032, 0.3095], ["O", 0.5548, 0.19, 0.2941], ["O", 0.3321, 0.2272, 0.9119], ["Si", 0.5601, 0.7119, 0.1295], ["O", 0.3058, 0.299, 0.6453], ["O", 0.9626, 0.8391, 0.1386], ["Si", 0.2963, 0.924, 0.4683], ["O", 0.3273, 0.9973, 0.8609]]}, "structure_after_r2scan": {"lattice_angstrom": [[11.54, 0.021, -0.326], [0.021, 11.747, 0.077], [-0.326, 0.077, 11.601]], "sites_fractional": [["Sc", 0.4483, 0.9705, 0.7086], ["O", 0.7472, 0.8615, 0.4823], ["O", 0.5711, 0.6646, 0.481], ["Si", 0.9798, 0.3284, 0.2815], ["O", 0.9431, 0.3569, 0.4125], ["Si", 0.6707, 0.9478, 0.5501], ["O", 0.6581, 0.2612, 0.504], ["O", 0.9324, 0.0499, 0.7751], ["Si", 0.9194, 0.9028, 0.0325], ["O", 0.2089, 0.4931, 0.8421], ["O", 0.1919, 0.6011, 0.1081], ["O", 0.6148, 0.5836, 0.124], ["O", 0.4618, 0.1411, 0.7557], ["Si", 0.0157, 0.778, 0.8209], ["O", 0.9218, 0.2589, 0.9895], ["Sc", 0.4805, 0.4655, 0.1735], ["O", 0.1081, 0.1903, 0.9104], ["Si", 0.4027, 0.1149, 0.8812], ["O", 0.9606, 0.7523, 0.69], ["O", 0.4193, 0.6701, 0.1461], ["Si", 0.0337, 0.321, 0.9408], ["O", 0.4264, 0.4568, 0.8137], ["O", 0.5564, 0.8905, 0.6023], ["Si", 0.9156, 0.6291, 0.6396], ["O", 0.5636, 0.6516, 0.7152], ["Sc", 0.5207, 0.7378, 0.8493], ["O", 0.5736, 0.7909, 0.0236], ["Sc", 0.0965, 0.0533, 0.8046], ["O", 0.8094, 0.4129, 0.5735], ["Si", 0.3866, 0.5132, 0.4599], ["O", 0.4733, 0.4603, 0.5591], ["O", 0.2703, 0.7375, 0.2705], ["Si", 0.3419, 0.5228, 0.8969], ["Sc", 0.6342, 0.5476, 0.6111], ["Si", 0.6069, 0.258, 0.1825], ["O", 0.7994, 0.216, 0.6928], ["Sc", 0.3116, 0.2974, 0.0624], ["Sc", 0.0518, 0.5091, 0.1254], ["O", 0.405, 0.8419, 0.4421], ["O", 0.999, 0.2025, 0.2369], ["O", 0.2874, 0.0174, 0.3535], ["O", 0.9035, 0.4085, 0.193], ["Sc", 0.2762, 0.1683, 0.5548], ["O", 0.9697, 0.566, 0.5241], ["O", 0.6474, 0.3865, 0.2196], ["Si", 0.0617, 0.5209, 0.8407], ["Sc", 0.4414, 0.7127, 0.3393], ["O", 0.3686, 0.659, 0.9003], ["O", 0.7344, 0.0921, 0.8738], ["O", 0.3849, 0.8067, 0.7366], ["Sc", 0.0907, 0.1543, 0.1013], ["Sc", 0.4646, 0.3441, 0.7042], ["O", 0.319, 0.9966, 0.5769], ["Sc", 0.2024, 0.2875, 0.7743], ["O", 0.1059, 0.401, 0.277], ["O", 0.4449, 0.5307, 0.3351], ["Sc", 0.2748, 0.8252, 0.8761], ["O", 0.262, 0.8123, 0.0435], ["O", 0.2596, 0.151, 0.1417], ["O", 0.4387, 0.1844, 0.4733], ["O", 0.1171, 0.8739, 0.8115], ["Si", 0.5715, 0.1715, 0.4395], ["Si", 0.2752, 0.7073, 0.1324], ["O", 0.9545, 0.5414, 0.7419], ["O", 0.6992, 0.1807, 0.123], ["O", 0.7348, 0.007, 0.6605], ["O", 0.3286, 0.349, 0.2442], ["O", 0.7812, 0.6419, 0.5956], ["Si", 0.9317, 0.7121, 0.2073], ["Sc", 0.7239, 0.7162, 0.4123], ["O", 0.2202, 0.2344, 0.3939], ["O", 0.1612, 0.1494, 0.6832], ["O", 0.487, 0.2926, 0.11], ["O", 0.2616, 0.4517, 0.4353], ["O", 0.9896, 0.024, 0.0328], ["Si", 0.8803, 0.4665, 0.4679], ["O", 0.906, 0.6109, 0.1141], ["Sc", 0.7721, 0.5218, 0.2043], ["Sc", 0.6229, 0.9677, 0.9698], ["O", 0.1299, 0.3337, 0.0571], ["Sc", 0.3498, 0.1556, 0.2947], ["O", 0.5667, 0.9002, 0.8301], ["Sc", 0.8229, 0.1311, 0.0247], ["O", 0.6242, 0.0467, 0.4593], ["O", 0.0042, 0.4721, 0.9595], ["O", 0.4934, 0.0765, 0.9838], ["O", 0.0838, 0.6631, 0.8671], ["Si", 0.8007, 0.0888, 0.7524], ["O", 0.1792, 0.846, 0.4658], ["O", 0.7855, 0.528, 0.3801], ["Si", 0.2299, 0.3597, 0.3373], ["O", 0.0516, 0.3667, 0.8056], ["O", 0.9283, 0.8272, 0.9146], ["O", 0.6399, 0.3803, 0.6939], ["O", 0.3377, 0.6404, 0.4911], ["Si", 0.7289, 0.31, 0.6184], ["O", 0.81, 0.7156, 0.2667], ["O", 0.364, 0.4653, 0.0258], ["Sc", 0.1706, 0.6982, 0.4003], ["O", 0.5861, 0.7599, 0.2626], ["O", 0.7882, 0.9482, 0.0469], ["Sc", 0.4615, 0.7444, 0.591], ["O", 0.0377, 0.6636, 0.2921], ["O", 0.5546, 0.1909, 0.2978], ["O", 0.3328, 0.2341, 0.9002], ["Si", 0.5586, 0.7103, 0.134], ["O", 0.3063, 0.3091, 0.6444], ["O", 0.9681, 0.8287, 0.1434], ["Si", 0.2937, 0.925, 0.4568], ["O", 0.3164, 0.0037, 0.8501]]}, "run_times": ["r²SCAN and HSE06 on the channel in our DFT code, 2 runs (3 to 12 atoms): 8 to 30 s each on 16 vCPUs (AMD EPYC, Intel Xeon).", "melt, quench and vibrations of the glass with PET-MAD, 6 runs (110 atoms): 1,724 to 2,504 s each on 4 vCPUs (AMD EPYC).", "r²SCAN relaxation of the glass in our DFT code, 6 runs (110 atoms): 144 to 370 s each on 16 vCPUs (AMD EPYC, Intel Xeon).", "levels of the glass in our DFT code, once with HSE06 and twice with dielectric-dependent PBE0, 6 runs (110 atoms): 204 to 1,012 s each on 16 vCPUs (AMD EPYC).", "melt and quench of the film with PET-MAD, 16 runs (133 atoms): 1,835 to 2,863 s each on 4 vCPUs (AMD EPYC).", "relaxation of the sheet on the film with PET-MAD and D3, 16 runs (169 atoms): 465 to 629 s each on 4 vCPUs (AMD EPYC).", "r²SCAN+rVV10 relaxation of the stack in our DFT code, 16 runs (169 atoms): 57 to 307 s each on 16 vCPUs (AMD EPYC, Intel Xeon)."]}